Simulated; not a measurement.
{"formula": "Pt2Te3", "space_group": "R-3m", "property": "Seebeck coefficient against doping and temperature", "of": {"carriers": "electrons"}, "method": {"name": "Boltzmann equation at a constant relaxation time, on r²SCAN's bands with spin–orbit coupling and without rVV10", "program": "The DFT code and BoltzTraP2 26.3.1", "known_error": "In our tests on six undoped semimetals at 300 K, it had the wrong sign in four, and missed the measured coefficients by 9 to 177 μV/K. In later tests with the DFT code on ScAs and WSi₂, whose bands overlap by over 1 eV, it had the right signs, and missed their small coefficients by up to 7 μV/K. Our only test on a doped crystal whose bands overlap by over 0.1 eV in r²SCAN was Cu₃SbSe₄, which is really a semiconductor, and there it missed measured coefficients by up to 340 μV/K."}, "notes": ["Each mass is that of one parabolic band with as many electrons and the same conductivity or Seebeck coefficient. Those are of the electrons alone, and count the undoped crystal's own among them. The Seebeck mass is null where no such band was found.", "The values without an axis are for grains of all orientations side by side.", "While one sign of carrier conducts, the coefficient depends on how the relaxation time changes with energy, and not on its length. The second set of values has scattering in proportion to the density of states, which in doped crystals missed measurements by more, nearly always falling short, and sometimes had the wrong sign. Among undoped semimetals it had the measured sign in CoSi, NbP, NbAs, TaAs and ScAs, but on r²SCAN's bands not in Fe₂VAl.", "Doping only moves the Fermi level in the static crystal's bands, which is crude at 10²¹ per cm³. Phonon drag and polarons are left out, and whether the crystal can be so doped or so heated isn't calculated."], "caution": "Some of these results are doubtful; see the notes after them.", "structure": {"cell": {"a": 4.012, "c": 51.652}, "sites": [["Pt", "6c", 0, 0, 0.0513], ["Pt", "6c", 0, 0, 0.1526], ["Te", "6c", 0, 0, 0.2551], ["Te", "6c", 0, 0, 0.3584], ["Te", "6c", 0, 0, 0.4625]], "relaxed_in": "r²SCAN+rVV10", "starting_structure": "a measured one from the Crystallography Open Database"}, "values": {"seebeck_coefficient_microvolt_per_K": null}, "ground_state": {"method": "r²SCAN+rVV10", "program": "dft", "energy_above_hull_meV_per_atom": 0, "magnetic_order": "none"}, "notes_on_the_results": {"notes": ["The interpolation misses further points by about 15 meV, which is more than our check allows. So the figures are only a guide, and aren't counted as this crystal's values.", "The undoped crystal's own electrons and holes change the coefficient by 10 μV/K or more up to 10²¹ per cm³ at 300 K, up to 10²¹ at 600 K and up to 10²¹ at 900 K, and the second set's often at heavier doping and lower temperature too. Those values, of which some even have their sign reversed, hang on the overlap, and on giving electrons and holes the same relaxation time. r²SCAN can close a real gap.", "The bands have an overlap of 2.37 eV, against an overlap of 2.27 eV without spin–orbit coupling. A narrow gap or an overlap can change much with the method, and these results with it.", "Within 0.3 eV of their bottom, the conduction bands have minima at a point near k = (0.33, 0.32, 0.45) (2 valleys). Here k is in the reciprocal axes of the conventional cell. Valleys with a barrier of under 15 meV between them count as one.", "BoltzTraP2 interpolated the bands from 695 k-points that symmetry leaves distinct, and misses further points in and around the overlap by about 15 meV.", "If the real crystal has a gap, even HSE06 may leave it too narrow or closed, since the structure was relaxed without one, which can move the bonds that set it.", "The undoped values hang on the overlap, and the coefficient above all on the assumption that electrons and holes have the same relaxation time.", "No doping that was calculated gives the coefficient the carriers' own sign, so they have no power factor."]}, "run_times": {"this_property": ["r²SCAN single point, 2 runs (10 atoms): 3 s (49 k-points) and 20 s (400 k-points) on 4 vCPUs (AMD EPYC).", "r²SCAN single point with band energies (10 atoms, 200 k-points, bands at 111 k-points): 6 s on 16 vCPUs (AMD EPYC).", "r²SCAN+SOC single point with band energies, 6 runs (10 atoms, 200 k-points): from 67 s (bands at 24 k-points) to 4.0 min (bands at 133 k-points) on 16 vCPUs, summing to 18 min.", "BoltzTraP2, band interpolation and Boltzmann transport (10 atoms, 18 bands, 695 irreducible k-points): 25 s on 4 vCPUs (Intel Xeon).", "BoltzTraP2, band interpolation and search for valleys (10 atoms, 18 bands, 695 irreducible k-points): 18 s on 4 vCPUs (Intel Xeon).", "Together these used 4.9 vCPU-hours."]}}